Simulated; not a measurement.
{"property": "adsorption energy", "adsorbate": "HNMe2", "adsorbate_name": "dimethylamine", "adsorbate_formula": "C2H7N", "surface": "Ru(0001), with a full layer of H in fcc hollows", "series": ["Adsorption of ammonia and the methylamines on Ru(0001), with a full layer of H in fcc hollows, changing the number of methyl groups", "Adsorption of the secondary amines on Ru(0001), with a full layer of H in fcc hollows, changing the alkyl groups", "Adsorption of HNMe2 on Ru(0001), changing how the surface is ended"], "definition": "The energy of the slab with one adsorbate, less those of the relaxed clean slab and the free adsorbate, so that a negative one means binding. It has no zero-point, thermal or spin–orbit term.", "method": "Plane-wave PAW DFT, with a dipole correction and Gaussian smearing of 0.2 eV, extrapolated to none. r²SCAN+rVV10 relaxed the slabs at a cutoff of 570 eV with a shifted 2×2 mesh, and their energies are single points with a shifted 3×3 mesh. rev-vdW-DF2 and vdW-DF2 each relaxed the lowest structure and its references again, with no search of its own (so a looser form may be lower in it) and with the slab scaled to its own lattice, at 510 eV (570 for vdW-DF2). The free adsorbate is in a box, at Γ with 0.01 eV of smearing, relaxed from a conformer that the learned potential OrbMol chose. The DFT code's cutoffs are the middle of a smooth edge, and its single points have its search for lower electronic states. The slab's runs have no spin.", "slab": "The slab was cut from the bulk crystal, with 4 atomic layers. The lowest 2 are held at the bulk's places. Its cell has 64 Ru and 16 H, and one adsorbate on one side, which is 0.99 per nm².", "search": "The learned potential PET-MAD with D3 and another learned potential proposed poses from 240 starts and 48 further moves. DFT took a few steps in 10 trials, and went on to relax 2. The search was for the whole molecule, and didn't look for its reactions, whose products may lie much lower. Starts were put in contact, so a barrier may lie between the gas and a structure here.", "known_errors": "This sort of face wasn't checked against measurements. On others r²SCAN+rVV10 mostly bound small adsorbates too strongly, with mean errors of 23% for atoms, radicals and CO on bare metals, 31% for other molecules there and 41% on bare conducting compounds. Against the RPA on its own structures, on Cu, Ru, Mo and TiN, r²SCAN+rVV10 bound molecules more strongly by 0.42 eV on average (44%, in 38 cases), and atoms and radicals by 0.45 eV (12%, in 17). rev-vdW-DF2 did so by 21% and 13%. In 70 random cases, two searches that were at least as thorough as this one differed by over 0.05 eV in five (by up to 1.2 eV, or about 50%), and in a sixth only one of them found a minimum with the molecule whole. So a lower structure is missed in a few per cent or more. In 25 cases, 1.3 to 2 times the area moved the energy by 0.02 eV on average (1%), and 0.19 at most. On ten metallic faces two more held layers moved CO's and O's energies by 0.06 eV on average (2%), and by 0.13 at most.", "adsorption_energy_eV": {"r²SCAN+rVV10": -0.67, "rev-vdW-DF2": -0.58, "vdW-DF2": -0.47}, "agreement": "The 3 functionals agree on the sign. They span 0.20 eV, or 30% of r²SCAN+rVV10's value.", "log10_of_the_desorption_rate_per_s": {"about": "Only an estimate, which takes the binding energy for the barrier. Its prefactor of 1e16 per second is assumed, and could be off by two or three powers of ten. Each 0.1 eV of error in the energy is about another, and r²SCAN+rVV10 mostly binds too strongly, so the true rate is probably higher, and may lie outside the range. A reaction may come first.", "150 °C": {"r²SCAN+rVV10": 8, "range_over_the_functionals": [8, 10]}, "300 °C": {"r²SCAN+rVV10": 10, "range_over_the_functionals": [10, 12]}}, "in_r²SCAN+rVV10": {"geometry": {"about": "A bond here is a distance within 0.4 Å of the sum of two covalent radii, or 0.3 Å with H, and a partial one within about 0.7 Å.", "binding": "Its N is near enough to the surface's Ru for a long or partial bond.", "bonds_to_the_surface": {"adsorbate N (which had bonds to 2 C and 1 H) to surface Ru (which had 3 H among its neighbours)": {"ang": [2.61], "bond_index_ICOBI": [0.17]}}, "height_of_its_lowest_N_over_the_outermost_Ru_ang": 2.71, "its_most_changed_bonds_free_and_adsorbed_ang": {"C–N": [[1.452, 1.462], [1.452, 1.462]]}, "angles_free_and_adsorbed_deg": {"at its bonded N": [[109.4, 109.4, 112.1], [109.7, 109.7, 110.9]]}, "largest_move_in_the_slab_but_for_H_ang": {"Ru": 0.11}, "shortest_distance_to_its_periodic_images_ang": 6.61}, "parts_of_the_energy_eV": {"straining_the_slab": 0.15, "straining_the_adsorbate": 0.02, "joining_the_two_in_those_shapes": -0.84}, "rVV10's_term_within_the_whole_eV": -0.36, "bader_charges_e": {"net_on_the_adsorbate's_atoms": 0.13, "at_its_closest_bonds_before_and_after": {"adsorbate N (which had bonds to 2 C and 1 H)": [-1.03, -1.03], "surface Ru (which had 3 H among its neighbours)": [0.21, 0.3]}}, "dipole_of_the_free_adsorbate_debye": 0.97, "work_function_clean_and_covered_eV": [5.08, 4.1], "d_band_centre_of_the_clean_site_from_the_fermi_level_eV": {"Ru": -1.82}, "other_relaxed_structures": [{"binding": "It has become C2H8N (with H from the slab, with no bond to the surface). Within the slab 3 Ru–H bonds opened.", "energy_from_the_same_zero_eV": -0.56}], "structure": {"about": "In Å, from the slab's nearest atom, with z along the outward normal.", "cell_ang": [[10.788, 0.0, 0.0], [-5.394, 9.343, 0.0], [0.0, 0.0, 28.0]], "adsorbate": ["C 2.45 1.67 2.38", "N 1.40 0.89 1.73", "C 1.25 -0.42 2.38", "H 2.49 2.67 1.95", "H 2.29 1.74 3.46", "H 3.41 1.18 2.20", "H 0.52 1.39 1.78", "H 0.40 -0.95 1.95", "H 1.10 -0.31 3.46", "H 2.15 -1.01 2.20"], "nearest_atoms_of_the_slab": ["H 0.00 0.00 0.00", "H 1.47 2.54 0.00", "H 2.93 0.00 0.04", "H 4.16 2.39 0.04", "H 1.48 -2.26 0.04", "Ru 1.48 0.84 -0.88", "H -1.20 2.39 0.06", "H -1.23 -2.29 0.05", "H 2.83 4.74 0.05", "Ru 0.12 -1.51 -0.99", "Ru 2.83 3.19 -0.99", "H 5.53 0.06 0.05", "H 4.18 -2.28 0.05", "Ru 4.18 0.84 -0.99", "Ru 2.83 -1.50 -0.99", "Ru 0.12 3.19 -0.98", "Ru -1.24 0.84 -0.98", "H -2.58 0.07 0.05", "H 0.12 4.74 0.05"]}}, "as_the_other_functionals_relaxed_it": {"rev-vdW-DF2": {"lattice_longer_by_percent": 0.5, "distance_from_its_N_to_Ru_ang": 2.7}, "vdW-DF2": {"lattice_longer_by_percent": 3.6, "binding": "No atom of it is within bonding distance of the surface, and it has no ordinary hydrogen bond.", "distance_from_its_N_to_Ru_ang": 3.0}}, "orbital_levels_from_the_vacuum_eV": {"about": "An empty level within 1.2 eV of the vacuum is left out.", "r²SCAN+rVV10": {"free_adsorbate": {"highest_filled": -5.28}}}, "runs_below": "They are those on the slab with its adsorbate, and any that ran out of memory. The references' had like inputs, and are left out with their warnings. The first steps were stopped after six on purpose, which the DFT code can call a failure.", "run_times": ["relaxations with a learned potential, and not DFT (90 atoms): 22 s on one shared H100.", "search for poses with the learned potential PET-MAD-S 1.6.0 and D3 (90 atoms): 619 s on 16 vCPUs (AMD EPYC).", "r²SCAN+rVV10 first steps from several poses in the DFT code, 3 runs (90 atoms): 793 to 1,295 s each on 8 vCPUs (AMD EPYC, Intel Xeon).", "r²SCAN+rVV10 relaxation (90 atoms): 78 s on 8 vCPUs (AMD EPYC).", "r²SCAN+rVV10 single point, 2 runs (90 atoms): 285 to 721 s each on 8 vCPUs (AMD EPYC).", "rev-vdW-DF2 relaxation (90 atoms): 94 s on 8 vCPUs (AMD EPYC).", "rev-vdW-DF2 single point (90 atoms): 84 s on 8 vCPUs (AMD EPYC).", "vdW-DF2 relaxation (90 atoms): 192 s on 8 vCPUs (AMD EPYC).", "vdW-DF2 single point (90 atoms): 91 s on 8 vCPUs (AMD EPYC)."]}